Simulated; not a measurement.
{"step": "CH3C(O)2CHC(CH3)O* → CH3C(CH)O* + CH3C(O)O*", "face": "Ni(111)", "about": "Part of a network of reactions for the thermal atomic layer deposition of Ni on itself. The slab was cut from the crystal at rev-vdW-DF2's lattice (a = 3.497 Å), and is 6.1 Å thick, with its lowest 50% of atoms held. It's a magnet in rev-vdW-DF2, with up to 0.7 μB on an atom, and the learned potentials that proposed its structures take no spin. In rev-vdW-DF2's tests of this slab with Cl, CO and an adatom, a finer k-mesh than the energies' moved an energy of adsorption by up to 0.01 eV (0.8%), a wider cell (where the site was the same) by 0.007 eV (0.4%), and more held layers by 0.01 eV (0.6%), where the percentages are of those energies' mean size. r²SCAN+rVV10 makes the clean slab a stronger magnet than rev-vdW-DF2 does (0.81 μB an atom against 0.65), and can stand apart on it: counted from CH₄ and H₂, it puts a C atom 0.48 eV higher, against at most 0.13 on the pure metals without spin.", "method": "Plane-wave PAW DFT in our DFT code. rev-vdW-DF2 made the structures and vibrations, from starts that learned potentials proposed, and r²SCAN+rVV10, optB88-vdW and RPBE are single points on those structures. optB88-vdW is close kin to rev-vdW-DF2, so their agreement shows little, and RPBE has no dispersion, so it binds large fragments too weakly. A star marks what is adsorbed. Each fragment is alone in its cell on a clean face, where a film that grows is crowded and rough. Energies are electronic, with no zero-point energy unless they say so. The slab is Ni64, with its lowest 32 atoms held, in a cell of 0.85 nm² by 22.5 Å, with a dipole correction. Its k-mesh is 2×2 shifted for structures and 3×3 shifted for energies, which are extrapolated from a Gaussian smearing of 0.2 eV. Each energy had a search for lower electronic states. rev-vdW-DF2's also tested for a magnet, and the other methods have spin only where it found one. Wavenumbers are with the slab held still, so by the reduced mass the stretch of a bond to one of its atoms is too low, by up to about half where that atom is much the lighter. Reactants and products are each at their lowest found, and apart, from runs that aren't among those timed here. Atoms count as bonded within 1.22 times the sum of their covalent radii plus 0.1 Å, and hollows of different stacking aren't told apart.", "search": "The learned potential PET-MAD began 18 scans and 40 guesses with the bonds half made, and refined the lowest, which it also tried at 24 other places. Another learned potential climbed from 32 copies of the lowest tops. DFT tried 4 of the lowest paths, and a lower one may exist. Moves between sites and conformers are taken to be faster than the step. One calculator jumped between all these structures, which is the likely cause of any warning on its trajectory's energy.", "known_errors": ["Against 15 barriers of small molecules on Ru, Rh, Ir and NiAl, derived from measurements (three are those of functionals that match molecular beams, one of them RPBE), the mean absolute error was 0.41 eV (46% of the mean size) in rev-vdW-DF2, 0.50 (55%) in r²SCAN+rVV10, 0.35 (39%) in optB88-vdW and 0.16 (18%) in RPBE. On average rev-vdW-DF2 put the 7 from the gas 0.56 eV (77%) too low, the 5 splittings on the surface 0.29 eV (31%) too low and the 3 recombinations 0.28 eV (22%) too high. In rev-vdW-DF2, 29 differences between them of over 0.2 eV (0.87 on average) were 58% off, and 86% had the right sign. So rev-vdW-DF2 missed our pass mark (0.2 eV and 25%, with differences under 50% off and 85% right in sign). RPBE met it. Trends between faces are barely tested. No measured case had a halogen, a precursor or a large ligand, or was on Mo or a silicide.", "A random 162 steps were searched again on PET-MAD alone, about three times as hard and from another seed. In rev-vdW-DF2 its top was over 0.1 eV lower (about 14% of a typical barrier) in 24, and that much higher in 11. Only 10 of the lower ones were converged saddles that lead to the products, and those were at most 0.5 eV lower.", "As a test of the program alone, VASP made r²SCAN+rVV10 single points on the same structures for 1099 steps of smaller fragments without spin. Its barriers differed from our DFT code's by a mean 0.004 eV (0.6% of their mean size), and by at most 0.03."], "outcome": "The top is a saddle that was converged on DFT's forces, with a negative curvature along its mode. DFT relaxations from its two sides gave the structures before and after it. Those could stop at 0.05 eV/Å, so either may be a shelf and no true minimum.", "top_above_the_reactants_eV": {"rev-vdW-DF2": 0.24, "r²SCAN+rVV10": 0.43, "optB88-vdW": 0.25, "RPBE": 0.18, "range": "0.25 eV, 91% of their mean size (0.19 eV without RPBE)"}, "reaction_energy_eV": {"rev-vdW-DF2": -1.13, "r²SCAN+rVV10": -0.8, "optB88-vdW": -1.17, "RPBE": -1.84, "range": "1.04 eV, 84% of their mean size (0.37 eV without RPBE)", "signs": "agree"}, "rates": {"about": "By transition-state theory, at kT/h over the highest in free energy of the top and the two sides, with no tunnelling, diffusion or count of equivalent paths. Where two fragments meet, a constant is per site, and is to be multiplied by both coverages. The adsorbate's atoms vibrate harmonically on a rigid slab, with imaginary modes and those under 50 cm⁻¹ raised to that, which understates the entropy of what is loosely bound.", "°C": [200, 300, 400], "forward": {"rev-vdW-DF2_zero_point_change_to_the_top_eV": -0.06, "rev-vdW-DF2_prefactor_over_the_top_at_300_°C_per_s": "1.5e+13", "log10_rate_constant_per_s": {"rev-vdW-DF2": [11.2, 11.6, 11.9], "r²SCAN+rVV10": [9.2, 9.9, 10.5], "optB88-vdW": [11.0, 11.5, 11.8], "RPBE": [11.8, 12.1, 12.3], "range": [2.6, 2.2, 1.8], "range_without_RPBE": [2.0, 1.7, 1.4]}}, "backward": {"rev-vdW-DF2_zero_point_change_to_the_top_eV": -0.02, "rev-vdW-DF2_prefactor_over_the_top_at_300_°C_per_s": "2.5e+10", "log10_rate_constant_per_s": {"rev-vdW-DF2": [-3.9, -1.5, 0.3], "r²SCAN+rVV10": [-2.4, -0.2, 1.4], "optB88-vdW": [-4.6, -2.0, -0.2], "RPBE": [-10.9, -7.2, -4.6], "range": [8.5, 7.0, 6.0], "range_without_RPBE": [2.2, 1.8, 1.6]}}}, "in_rev-vdW-DF2": {"apart": {"CH3C(O)2CHC(CH3)O*": "C to 1 Ni (×3); O to 2 Ni (×3)", "CH3C(O)O*": "O to 1 Ni (×2)", "CH3C(CH)O*": "C to 3 Ni; O to 1 Ni"}, "along_the_path": {"before": {"eV_against_the_top_on_the_structures_mesh": -0.23, "parting_C7–C9_Å": 1.56, "bonded": "C to 1 Ni (×3); O to 2 Ni (×3)"}, "top": {"eV_against_the_top_on_the_structures_mesh": 0.0, "parting_C7–C9_Å": 1.89, "bonded": "C to 1 Ni (×2); O to 2 Ni (×2); C to 2 Ni; O to 1 Ni"}, "after": {"eV_against_the_top_on_the_structures_mesh": -1.28, "parting_C7–C9_Å": 3.71, "bonded": "C to 1 Ni; O to 2 Ni; C to 3 Ni; O to 1 Ni (×2)"}}, "at_the_top": {"bonds_to_the_slab_Å": {"C5–Ni(s)": [2.06], "O6–Ni(s)": [1.97, 2.08], "C7–Ni(s)": [2.02, 2.09], "C9–Ni(s)": [2.32], "O14–Ni(s)": [1.94, 2.04], "O15–Ni(s)": [1.92]}, "own_bonds_Å": {"C1–C5": 1.5, "C5–O6": 1.35, "C5–C7": 1.44, "C7–C9": 1.89, "C9–C10": 1.52, "C9–O14": 1.43, "C9–O15": 1.32}, "bader_charge_e": -1.53, "bader_charges_e": {"C1": 0.03, "C5": 0.52, "O6": -1.04, "C7": -0.3, "C9": 1.12, "C10": 0.05, "O14": -1.01, "O15": -1.07}, "work_function_eV": {"clean": 5.33, "with_it": 4.45}, "d_band_centre_of_the_bonded_atoms_when_clean_eV": -1.46, "moment_of_the_cell_μB": {"clean": 41.45, "with_it": 41.8}, "largest_move_of_a_slab_atom_Å": 0.14, "wavenumbers_cm-1": "328i 98 116 135 153 174 183 212 226 243 269 279 298 345 466 497 515 545 605 618 716 828 922 943 968 990 1005 1054 1072 1200 1229 1284 1339 1347 1409 1420 1425 1429 2919 2923 2955 2988 3028 3033 3054", "structure_Å": "C1 0.00 0.00 3.06; H2 0.54 0.08 4.03; H3 -0.98 0.48 3.17; H4 -0.14 -1.07 2.84; C5 0.82 0.66 1.99; O6 1.93 -0.02 1.63; C7 0.66 2.05 1.63; H8 -0.22 2.50 2.13; C9 2.00 3.28 2.16; C10 1.69 3.42 3.64; H11 0.66 3.74 3.81; H12 2.38 4.18 4.04; H13 1.88 2.47 4.15; O14 1.62 4.48 1.48; O15 3.22 2.85 1.91; Ni(s) 0.15 0.78 0.05; Ni(s) 2.80 0.72 0.02; Ni(s) 1.50 -1.37 0.11; Ni(s) 1.43 2.86 -0.05; Ni(s) 0.23 5.05 0.10; Ni(s) 2.75 5.10 0.03; Ni(s) 3.95 2.91 0.14"}}, "run_times": ["a search for a fragment's poses with the learned potential PET-MAD (79 atoms): 722 s on 16 vCPUs (AMD EPYC).", "a search for a step's saddles with the learned potential PET-MAD (79 atoms): 1,477 s on 16 vCPUs (AMD EPYC).", "rev-vdW-DF2 search for a saddle and its ends in our DFT code, with the learned potential PET-MAD choosing the steps, 2 runs (79 atoms): 790 to 1,559 s each on 16 vCPUs (AMD EPYC, Intel Xeon).", "rev-vdW-DF2 relaxation of a slab in our DFT code (64 atoms): 78 s on 16 vCPUs (AMD EPYC).", "rev-vdW-DF2 single point on a slab in our DFT code, with a search for lower electronic states, 3 runs (64 to 79 atoms): 145 to 444 s each on 16 vCPUs (AMD EPYC, Intel Xeon).", "r²SCAN+rVV10 single point on a slab in our DFT code, with a search for lower electronic states, 2 runs (64 to 79 atoms): 550 to 610 s each on 16 vCPUs (AMD EPYC, Intel Xeon).", "optB88-vdW single point on a slab in our DFT code, with a search for lower electronic states, 2 runs (64 to 79 atoms): 158 to 168 s each on 16 vCPUs (AMD EPYC).", "RPBE single point on a slab in our DFT code, with a search for lower electronic states, 2 runs (64 to 79 atoms): 169 to 316 s each on 16 vCPUs (AMD EPYC, Intel Xeon).", "searches for saddles and their ends with a learned potential, and not DFT (79 atoms): 16 s on one shared H100.", "rev-vdW-DF2 force constants of an adsorbate by finite differences in our DFT code, 3 runs (79 atoms): 552 to 723 s each on 16 vCPUs (AMD EPYC)."]}